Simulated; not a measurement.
{"material": "amorphous SiO₂/largely crystalline HfO₂ with an oxide layer of 50% Ba and 50% Rb", "family": "dipole layers between amorphous silica and largely crystalline hafnia", "design": {"dopant": "Ba", "codopant": "Rb", "share": 50}, "added_cations_1e14_per_cm2": {"Ba": 3.63, "Rb": 3.63}, "method": "Learned potentials made this structure. NEP89 quenched the two films, and PET-MAD relaxed them, and then, with every mass set to 25 u, melted the middle of the stack at 5000 K, held it at 3200 K for 4.5 ps, cooled it to 1400 K in 9 ps and then to 100 K, and relaxed it. r²SCAN at 500 eV (PAW, Γ point, dipole correction) then relaxed it for up to 12 steps, towards 0.12 eV/Å. Atoms tagged 0 stayed where the potentials put them, and those tagged 2 moved as one body. The undoped stacks' and crystalline oxides' values were calculated beforehand in the DFT code, with the same PAW files. A threshold shift is the vacuum step of a blank, which is the same stack with a layer of HfO₂, less this stack's.", "check_against_measurements": "This method missed its check: for six elements, differences between mean shifts were 0.32 V off, where 0.25 was allowed and predicting no change gives 0.44. That supports a large change's direction, and not its size. The other quantities are unchecked. No measured shift was compared for Ba. No measured shift was compared for Rb.", "limits": "There is no silicon channel, gate metal or fixed charge, and the layer was put at the interface by hand. The potentials have no explicit long-range electrostatics. PET-MAD's energies favour large dipoles more than r²SCAN's do, so it probably exaggerates differences between layers. The slab's free faces can set its gap. The melt's height is fixed by an assumed volume for each oxide, which the added thickness mostly repeats.", "note": "This is one small glass. Its step scatters from glass to glass by 0.6 to 1.2 V, depending on the layer, so only the mean of many is a prediction. A state's shares are as the DFT code divides it among the atoms, and another division would give other shares.", "zero_of_the_shifts": "The blank only adds HfO₂ to HfO₂, which should shift nothing, yet its vacuum step lies 0.26 ± 0.05 V from that of the stack with no layer, for an unknown cause. So the zero of these shifts is unsure by about that much, and those from the blank were mostly more negative than the measured ones.", "threshold_shift_of_all_cells_V": {"mean": -1.64, "standard_error": 0.106, "cells": 126, "mean_from_the_stack_with_no_layer": -1.378}, "r2SCAN": {"vacuum_step_hafnia_less_silica_eV": -1.59, "slab_gap_eV": 4.181, "highest_filled_state_shares": {"O": 0.96, "Si": 0.03, "Hf": 0.0, "Rb": 0.01, "Ba": 0.01}, "lowest_empty_state_shares": {"O": 0.42, "Si": 0.02, "Hf": 0.07, "Rb": 0.31, "Ba": 0.17}, "threshold_shift_V": 0.046, "largest_force_left_eV_per_angstrom": 0.113, "dopants": {"Ba": {"effective_coordination_number": 5.56, "oxygen_bond_angstrom": 2.697, "share_of_its_oxygens_on_Si": 0.52, "share_of_its_oxygens_on_Hf": 0.52}, "Rb": {"effective_coordination_number": 4.7, "oxygen_bond_angstrom": 2.893, "share_of_its_oxygens_on_Si": 0.84, "share_of_its_oxygens_on_Hf": 0.37}}, "Si_O_Si_bridges": 43, "oxygens_on_one_Si": 11, "O_O_bonds": 0}, "structure_from_the_learned_potentials": {"cell_angstrom": [10.5, 10.5, 30.0], "elements": "O Si Si Si O O O Si O O O O O O O Si O O Si Si O O Si O O Si O O Si O Si O Si O Si O O O Si O O O O O Si Si O O O Si O O O O Si O O Si O O O O O Si O Si O Si Si Si O O O O O Hf O Hf O O Hf Hf Hf Hf Hf O O O Hf O O O O Hf O Hf O O O O O O O O O O O O O Hf O Hf Hf O Hf Hf O O O O Hf Hf O O O Hf O O Hf O Hf Hf Hf O O O Hf O O O O Hf O O Rb O Rb O Rb Ba O O Rb O Ba Ba Ba O", "tags": "11101010011010101100010010001110100001111110111101101010100001010011101011112111111121212122222122121222122212212221111121112221112222112212212111111111111111", "positions_angstrom": [[3.446, 7.357, 11.648], [7.12, 9.788, 10.519], [3.078, 8.499, 10.476], [6.634, 8.382, 7.669], [3.428, 9.956, 10.949], [3.826, 2.789, 8.984], [8.529, 0.018, 10.224], [9.465, 2.589, 8.437], [0.504, 2.255, 7.973], [7.418, 8.746, 11.774], [1.587, 8.455, 9.883], [0.215, 10.23, 7.931], [5.806, 6.208, 11.039], [9.564, 5.928, 6.25], [5.932, 0.275, 11.077], [0.152, 10.073, 6.295], [10.272, 4.354, 12.236], [7.715, 4.248, 11.357], [8.408, 1.641, 6.0], [4.251, 2.934, 7.445], [5.741, 6.997, 7.671], [0.949, 6.636, 15.335], [5.97, 5.375, 7.592], [7.142, 5.053, 6.528], [8.463, 6.374, 12.401], [5.689, 0.572, 6.262], [8.088, 7.968, 7.126], [10.138, 7.206, 8.56], [9.733, 0.989, 10.727], [1.864, 5.692, 13.065], [6.35, 4.692, 10.627], [8.391, 1.663, 7.635], [3.704, 3.421, 10.516], [6.766, 9.087, 9.112], [2.854, 0.858, 6.308], [1.548, 0.157, 5.636], [4.211, 0.313, 5.592], [0.799, 0.767, 10.143], [0.329, 7.453, 9.996], [5.241, 9.913, 19.699], [5.25, 3.654, 11.188], [9.131, 8.352, 13.805], [2.153, 3.765, 11.282], [4.683, 4.481, 7.145], [8.753, 7.949, 12.27], [4.287, 6.498, 10.478], [8.252, 4.286, 13.99], [9.326, 2.408, 10.018], [3.076, 2.492, 6.383], [10.382, 0.646, 16.429], [0.857, 6.033, 10.564], [6.43, 4.784, 9.028], [9.884, 8.137, 11.131], [9.149, 4.119, 8.041], [8.71, 4.774, 12.552], [2.651, 0.53, 7.918], [4.095, 7.753, 9.425], [9.586, 7.378, 7.027], [9.504, 0.503, 5.602], [8.792, 3.213, 5.602], [6.974, 1.133, 5.412], [3.646, 1.908, 11.338], [6.045, 9.573, 6.757], [4.397, 0.521, 11.732], [5.433, 1.809, 7.299], [8.686, 4.574, 6.547], [9.785, 1.039, 12.292], [1.996, 5.498, 14.698], [1.203, 5.006, 11.746], [1.196, 0.878, 8.552], [2.925, 7.879, 18.743], [10.424, 8.464, 6.13], [8.534, 2.582, 20.937], [10.212, 1.553, 15.141], [1.428, 2.687, 20.903], [8.447, 6.362, 18.8], [10.178, 1.225, 22.773], [10.184, 4.072, 20.476], [2.885, 0.264, 19.814], [6.747, 2.119, 19.075], [4.782, 1.287, 19.163], [1.437, 1.525, 19.2], [9.997, 8.971, 20.453], [6.658, 8.688, 20.429], [6.678, 5.004, 24.162], [10.286, 5.308, 18.724], [4.929, 8.956, 24.526], [4.886, 2.553, 20.906], [4.929, 7.588, 23.056], [7.131, 4.859, 18.402], [3.173, 3.753, 22.576], [6.677, 6.472, 22.767], [10.181, 3.753, 22.579], [10.177, 5.002, 24.164], [3.175, 1.224, 22.77], [8.648, 1.344, 19.304], [4.924, 3.707, 24.526], [1.43, 8.952, 24.528], [3.189, 2.661, 18.899], [10.176, 6.472, 22.771], [8.449, 7.676, 20.914], [1.429, 3.706, 24.538], [1.426, 0.895, 24.588], [8.427, 0.899, 24.587], [10.195, 7.83, 18.852], [8.424, 6.15, 24.585], [6.684, 3.751, 22.578], [4.928, 0.897, 24.58], [1.42, 5.273, 20.81], [4.928, 2.338, 23.055], [6.685, 9.001, 22.573], [9.889, 7.787, 15.552], [1.427, 7.587, 23.053], [1.426, 6.149, 24.586], [8.428, 7.589, 23.054], [1.388, 6.535, 19.237], [8.127, 10.085, 20.101], [1.437, 4.015, 15.051], [9.03, 0.817, 17.367], [1.415, 8.043, 20.864], [10.177, 10.249, 24.159], [3.344, 8.914, 20.368], [1.27, 1.13, 17.204], [10.181, 2.723, 18.921], [3.179, 6.473, 22.771], [6.68, 10.253, 24.158], [10.18, 9.002, 22.572], [0.019, 0.273, 19.842], [6.708, 3.898, 20.273], [8.412, 5.098, 20.542], [1.427, 2.34, 23.062], [8.429, 2.342, 23.06], [3.176, 10.249, 24.157], [8.432, 3.707, 24.537], [4.75, 1.102, 17.245], [6.898, 7.711, 18.722], [3.176, 5.002, 24.162], [6.681, 1.224, 22.768], [4.905, 7.737, 20.965], [4.929, 6.149, 24.588], [8.431, 8.956, 24.529], [3.218, 4.08, 20.407], [3.177, 9.001, 22.571], [2.726, 5.158, 18.626], [5.75, 6.273, 13.735], [5.005, 4.981, 20.182], [2.94, 9.227, 15.181], [8.676, 6.772, 16.68], [7.295, 1.693, 13.279], [3.374, 3.035, 16.402], [0.062, 9.532, 16.13], [4.335, 0.339, 13.319], [6.794, 9.876, 16.723], [3.484, 5.714, 15.295], [9.557, 3.907, 16.209], [1.397, 1.888, 13.088], [4.866, 6.255, 17.907], [3.674, 5.119, 9.988]]}, "structure_after_r2SCAN": {"cell_angstrom": [10.5, 10.5, 30.0], "elements": "O Si Si Si O O O Si O O O O O O O Si O O Si Si O O Si O O Si O O Si O Si O Si O Si O O O Si O O O O O Si Si O O O Si O O O O Si O O Si O O O O O Si O Si O Si Si Si O O O O O Hf O Hf O O Hf Hf Hf Hf Hf O O O Hf O O O O Hf O Hf O O O O O O O O O O O O O Hf O Hf Hf O Hf Hf O O O O Hf Hf O O O Hf O O Hf O Hf Hf Hf O O O Hf O O O O Hf O O Rb O Rb O Rb Ba O O Rb O Ba Ba Ba O", "tags": "11101010011010101100010010001110100001111110111101101010100001010011101011112111111121212122222122121222122212212221111121112221112222112212212111111111111111", "positions_angstrom": [[3.514, 7.319, 11.743], [7.157, 9.768, 10.509], [3.164, 8.5, 10.616], [6.634, 8.382, 7.669], [3.441, 9.91, 11.283], [3.826, 2.789, 8.984], [8.536, 0.001, 10.14], [9.465, 2.589, 8.437], [0.504, 2.255, 7.973], [7.517, 8.731, 11.758], [1.729, 8.425, 9.885], [0.215, 10.23, 7.931], [5.884, 6.175, 11.098], [9.564, 5.928, 6.25], [5.968, 0.221, 11.124], [0.152, 10.073, 6.295], [10.337, 4.31, 12.177], [7.775, 4.212, 11.312], [8.408, 1.641, 6.0], [4.251, 2.934, 7.445], [5.741, 6.997, 7.671], [1.424, 6.578, 15.27], [5.97, 5.375, 7.592], [7.142, 5.053, 6.528], [8.612, 6.376, 12.231], [5.689, 0.572, 6.262], [8.088, 7.968, 7.126], [10.138, 7.206, 8.56], [9.731, 0.945, 10.691], [1.974, 5.628, 12.943], [6.392, 4.667, 10.627], [8.391, 1.663, 7.635], [3.749, 3.42, 10.5], [6.766, 9.087, 9.112], [2.854, 0.858, 6.308], [1.548, 0.157, 5.636], [4.211, 0.313, 5.592], [0.818, 0.747, 10.142], [0.43, 7.455, 9.945], [5.751, 10.02, 19.401], [5.296, 3.621, 11.177], [9.345, 8.31, 13.696], [2.173, 3.7, 11.166], [4.683, 4.481, 7.145], [8.897, 7.953, 12.177], [4.367, 6.501, 10.564], [8.328, 4.354, 13.928], [9.342, 2.384, 10.017], [3.076, 2.492, 6.383], [10.769, 0.65, 16.076], [0.9, 6.018, 10.513], [6.43, 4.784, 9.028], [10.005, 8.212, 11.045], [9.149, 4.119, 8.041], [8.787, 4.777, 12.473], [2.651, 0.53, 7.918], [4.246, 7.827, 9.577], [9.586, 7.378, 7.027], [9.504, 0.503, 5.602], [8.792, 3.213, 5.602], [6.974, 1.133, 5.412], [3.71, 1.88, 11.279], [6.045, 9.573, 6.757], [4.487, 0.573, 11.819], [5.433, 1.809, 7.299], [8.686, 4.574, 6.547], [9.758, 0.928, 12.251], [2.369, 5.408, 14.532], [1.262, 4.955, 11.664], [1.196, 0.878, 8.552], [3.462, 7.958, 18.318], [10.424, 8.464, 6.13], [9.055, 2.63, 20.541], [10.39, 1.638, 14.902], [1.976, 2.729, 20.447], [8.949, 6.452, 18.524], [10.705, 1.263, 22.351], [10.707, 4.119, 20.069], [3.393, 0.304, 19.275], [7.267, 2.167, 18.658], [5.288, 1.343, 18.705], [1.966, 1.609, 18.714], [10.535, 9.054, 20.032], [7.163, 8.759, 20.025], [7.205, 5.042, 23.739], [10.783, 5.394, 18.381], [5.456, 8.994, 24.104], [5.385, 2.575, 20.476], [5.456, 7.626, 22.633], [7.68, 4.912, 18.067], [3.7, 3.792, 22.153], [7.204, 6.51, 22.345], [10.708, 3.792, 22.156], [10.704, 5.041, 23.742], [3.703, 1.263, 22.348], [9.155, 1.366, 18.947], [5.452, 3.745, 24.104], [1.957, 8.991, 24.105], [3.728, 2.723, 18.356], [10.704, 6.511, 22.349], [8.98, 7.707, 20.463], [1.957, 3.744, 24.116], [1.954, 0.934, 24.166], [8.954, 0.937, 24.165], [10.728, 7.935, 18.412], [8.951, 6.189, 24.163], [7.212, 3.79, 22.156], [5.456, 0.935, 24.158], [1.926, 5.323, 20.433], [5.455, 2.376, 22.632], [7.212, 9.039, 22.15], [10.37, 7.772, 15.316], [1.954, 7.626, 22.63], [1.954, 6.187, 24.163], [8.955, 7.628, 22.631], [1.912, 6.594, 18.854], [8.67, 10.141, 19.804], [1.831, 3.929, 14.91], [9.488, 0.651, 17.097], [1.947, 8.093, 20.447], [10.705, 10.288, 23.736], [3.876, 8.986, 19.948], [1.722, 1.112, 16.741], [10.668, 2.77, 18.488], [3.706, 6.512, 22.349], [7.207, 10.291, 23.735], [10.707, 9.04, 22.149], [0.574, 0.357, 19.466], [7.234, 3.924, 19.879], [8.932, 5.134, 20.208], [1.954, 2.378, 22.64], [8.957, 2.38, 22.638], [3.704, 10.287, 23.735], [8.96, 3.746, 24.114], [5.308, 0.955, 16.813], [7.374, 7.78, 18.326], [3.704, 5.04, 23.74], [7.208, 1.262, 22.345], [5.424, 7.785, 20.546], [5.456, 6.188, 24.166], [8.958, 8.994, 24.106], [3.734, 4.106, 19.973], [3.704, 9.039, 22.148], [3.258, 5.247, 18.303], [6.038, 6.735, 13.68], [5.535, 5.001, 19.795], [3.408, 9.443, 15.829], [9.129, 6.817, 16.412], [7.432, 1.779, 13.239], [3.99, 2.717, 15.559], [0.545, 9.577, 15.68], [4.52, 0.643, 13.427], [7.363, 9.752, 16.196], [3.922, 5.562, 14.937], [9.93, 3.994, 15.989], [1.473, 1.719, 12.886], [5.4, 6.194, 17.504], [3.736, 5.146, 10.027]]}, "run_times": ["melt and quench of 2 cells with the learned potential PET-MAD, 64 runs (158 atoms): 2,030 to 7,822 s each on 4 vCPUs (AMD EPYC, Intel Xeon).", "r²SCAN relaxation, 126 runs (158 atoms): 132 to 1,208 s each on 16 vCPUs (AMD EPYC, Intel Xeon).", "HSE06 single point, 4 runs (158 atoms): 403 to 913 s each on 16 vCPUs (AMD EPYC, Intel Xeon)."]}